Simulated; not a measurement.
{"material": "amorphous Si₅₄Mg₄₀B₆ oxynitride with 35% N", "nominal_atomic_percent": {"B": 2.57, "Mg": 17.12, "N": 20.02, "O": 37.18, "Si": 23.11}, "how_its_cells_were_made": "The learned potential PET-MAD-S 1.6 cooled 6 melts of about 99 atoms (starting temperature 3700 to 4300 K) at 100 to 120 K/ps, with its pressure corrected to DFT's, to 45% of their starting temperature, and then to 300 K in a few ps. VASP, in r²SCAN+rVV10 without spin, then relaxed each glass's atoms and volume at 0 K. Springs kept the hot anions from pairing. So fast a quench leaves more disorder than a real glass has, and the composition may really crystallise or unmix.", "caution": "Some of these results are doubtful; see the notes after them.", "cell": "Number 6 of 6. One cell's values scatter about the glass's.", "atoms_in_the_cell": {"B": 2, "Mg": 18, "N": 20, "O": 37, "Si": 23}, "structure": {"method": "A learned potential's quench, last relaxed in r²SCAN+rVV10 by our DFT code.", "cubic_cell_side_angstrom": 10.644, "positions_angstrom": {"B": [[0.39, 0.48, 5.25], [3.26, 9.0, 7.37]], "Mg": [[3.78, 6.99, 3.93], [1.76, 0.85, 7.87], [0.96, 6.53, 1.37], [5.02, 10.1, 2.54], [2.4, 4.02, 8.09], [9.82, 4.59, 0.23], [5.51, 8.06, 7.04], [6.45, 7.62, 1.04], [3.67, 1.58, 0.6], [9.7, 10.29, 8.43], [4.77, 6.1, 9.54], [10.27, 8.92, 3.18], [4.13, 2.94, 5.93], [6.06, 0.09, 5.82], [0.84, 7.94, 7.81], [2.07, 3.32, 2.68], [1.2, 9.47, 10.62], [9.44, 3.67, 3.65]], "N": [[0.73, 0.11, 4.03], [5.83, 5.02, 0.45], [3.64, 6.03, 2.06], [1.17, 5.83, 7.6], [0.05, 0.86, 6.5], [10.24, 5.45, 5.34], [5.36, 6.44, 5.27], [5.86, 2.07, 4.74], [1.64, 1.53, 1.41], [8.79, 5.07, 7.29], [6.99, 7.39, 3.04], [8.3, 3.72, 1.49], [2.15, 6.41, 4.96], [3.41, 7.57, 7.23], [8.62, 2.67, 5.44], [7.55, 4.82, 4.48], [4.46, 9.86, 7.18], [3.68, 4.83, 6.77], [1.91, 2.82, 9.64], [6.12, 6.1, 7.97]], "O": [[9.82, 8.71, 6.95], [2.13, 7.9, 0.63], [6.26, 9.85, 4.05], [10.01, 2.42, 0.04], [4.66, 1.32, 2.27], [0.67, 0.48, 9.55], [10.45, 8.64, 9.47], [7.9, 10.64, 9.66], [0.68, 4.45, 3.36], [3.34, 2.73, 4.08], [1.1, 4.67, 0.77], [8.76, 9.05, 4.57], [4.72, 7.62, 0.11], [9.94, 6.53, 0.31], [3.13, 5.14, 9.63], [2.04, 9.54, 7.77], [0.22, 9.98, 1.6], [3.5, 1.76, 7.37], [8.08, 4.82, 9.76], [3.85, 8.57, 2.57], [3.49, 3.58, 1.09], [8.72, 1.67, 8.03], [7.18, 9.24, 6.68], [8.42, 9.6, 2.3], [4.05, 0.59, 9.67], [0.26, 7.06, 3.13], [8.42, 7.17, 8.79], [5.31, 3.89, 2.84], [9.96, 1.86, 2.6], [8.16, 8.49, 0.22], [0.12, 3.34, 7.17], [6.89, 2.6, 9.95], [7.97, 7.0, 5.62], [6.1, 3.89, 6.47], [6.18, 9.67, 1.09], [6.11, 1.13, 7.91], [7.94, 1.01, 1.19]], "Si": [[0.78, 5.89, 4.18], [4.64, 4.76, 1.63], [4.5, 0.64, 8.14], [4.82, 2.43, 3.44], [10.52, 4.98, 6.98], [7.14, 4.0, 0.23], [2.37, 4.14, 10.59], [2.61, 6.22, 6.57], [0.9, 1.81, 10.49], [7.03, 3.23, 5.24], [5.29, 5.35, 6.63], [9.29, 7.68, 10.06], [7.36, 1.4, 8.96], [0.57, 0.68, 2.43], [7.47, 8.98, 3.46], [3.59, 7.57, 1.28], [9.61, 2.19, 6.7], [8.5, 8.56, 6.1], [7.7, 10.07, 0.76], [8.62, 5.48, 5.66], [8.96, 2.19, 1.33], [7.73, 5.75, 8.42], [6.72, 6.37, 4.31]]}}, "density": {"method": "The volume that VASP's r²SCAN+rVV10 gave after the learned potential's quench.", "known_error": "It was 4% from the measured density (root mean square) in 45 oxide glasses and dense films.", "g_per_cm3": 2.72}, "thermal_conductivity": {"method": "Calculated by the harmonic theory of Allen and Feldman, in r²SCAN+rVV10 without spin, by our plane-wave PAW DFT code. That relaxed the cell's atoms again at its volume, to 0.003 eV/Å, and found its force constants by perturbation theory, at 500 eV and Γ. They were interpolated to 4×4×4 wavevectors, with the long-ranged forces of the Born charges. A mode's diffusivity sums its couplings to the others by the heat flux, and we gave that sum's delta function a Gaussian's standard deviation of 1.5 meV, which is four spacings of the lower half of the modes. The modes have Bose–Einstein statistics, and the structure is frozen at every temperature. Anharmonicity, the long free paths of sound waves, any electrons' heat and a film's interfaces are left out.", "known_error": "It usually reads low, and it failed its check on films. For about 55 bulk oxide glasses at room temperature, it gave a median 0.8 of the measured value, and 0.65 to 1.1 for eight in ten. About a quarter of those were measured as diffusivities, which we multiplied by our own heat capacities. For 19 oxide and nitride films the median was 0.8 too, but that range was 0.5 to 1.6, and it predicted the changes between one laboratory's films no better than assuming none. In–Zn and In–Ga–Zn oxides read 0.45 to 0.75, and no oxide of Hf or Zr could be checked. Other temperatures are nearly unchecked, and the cold values can be much lower still, as Si₃N₄'s was at 100 K.", "at_300_k_w_per_m_k": 1.12, "along_x_y_and_z_at_300_k_w_per_m_k": [1.16, 1.13, 1.06], "by_temperature_w_per_m_k": {"100 K": 0.499, "150 K": 0.741, "200 K": 0.912, "250 K": 1.03, "300 K": 1.12, "400 K": 1.23, "500 K": 1.3, "600 K": 1.34}}, "dielectric_response": {"method": "Perturbation theory in r²SCAN+rVV10 by our DFT code, on a shifted 2×2×2 mesh, with the ions' part from the harmonic modes at Γ. One soft mode can dominate that part in a cell.", "known_error": "These weren't themselves checked against measurements. In 356 oxide cells both constants were a median 2% above those of a method in VASP, whose static constant erred by about 25% against measured oxides. That one was 1.6 to 1.8 times too high for five of nine films with much La or Zr, and only 0.4 to 0.6 of the four highest measured constants, those of Nb₂O₅, SrTa₂O₆, LaLuO₃ and a bismuth borate.", "electronic_dielectric_constant": 2.96, "static_dielectric_constant": 7.71, "mean_born_charges_e": {"B": 1.82, "Mg": 2.06, "N": -2.15, "O": -1.83, "Si": 3.05}}, "notes_on_the_results": {"caution": ["In this cell, as last relaxed in r²SCAN+rVV10 by our DFT code, boron has only two neighbours within 2 Å at 1 of 2 sites. The learned potential's fast quench often leaves such atoms, which a real glass needn't have. In r²SCAN+rVV10, cells with them typically have a harmonic mode at 1,800 to 2,100 cm⁻¹, which cells without them lack."]}, "run_times": ["r²SCAN+rVV10 relaxation, perturbation theory with a field and Allen–Feldman sums in our DFT code (100 atoms): 427 s on 16 vCPUs (AMD EPYC)."]}